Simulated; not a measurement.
{"formula": "Na3Ca2PuO6", "space_group": "C2/m", "property": "effective masses", "method": {"name": "r²SCAN without spin–orbit coupling or phonons, as the bare bands' conductivity masses, averaged over each edge's carriers at 300 K", "program": "The DFT code and BoltzTraP2 26.3.1"}, "notes": ["A carrier's mass is the harmonic mean over directions.", "The distance to the next band is the least at one k-point, among the states within 0.1 eV of the edge.", "The masses are averaged over magnetic domains.", "The moments are held in their order, which a real crystal may have lost at 300 K. Another order, even of nearly the same energy, can halve or double a heavy mass.", "Values are capped at 50 mₑ. A heavier mass is only rough, and the interpolation's noise can make it far too light.", "In reality an actinide's 5f bands are much changed by spin–orbit coupling and by correlation, which are left out, so the figures for any edge that is made of them are only a rough guide.", "The remaining notes are on the crystal's structure and ground state.", "A partly filled 5f shell has several states in r²SCAN, and a calculation can end in one that is up to 0.1 eV per atom above the lowest, with another gap and another ranking of the magnetic orders.", "r²SCAN puts the filled 5f levels of plutonium too high and the empty ones too low, so the real gap may be much wider than r²SCAN's, as it was by 1.5 to 2 eV in our tests of three dioxides.", "r²SCAN can choose the wrong magnetic order, or give one to a crystal that really has none."], "caution": "Some of these results are doubtful; see the notes after them.", "values": {"electron_mass_mₑ": "over 50", "electron_masses_by_direction_mₑ": {"along b": "over 50", "at 8° from the normal to the bc plane": "over 50", "at 8° from c": "over 50"}, "electron_density_of_states_mass_mₑ": 35, "effective_density_of_conduction_states_at_300_K_per_cm3": 5.1e+21, "distance_to_the_next_conduction_band_of_its_spin_eV": 0.37, "hole_mass_mₑ": 23, "hole_masses_by_direction_mₑ": {"along b": 15, "at 16° from the normal to the bc plane": 21, "at 16° from c": "over 50"}, "hole_density_of_states_mass_mₑ": 16, "effective_density_of_valence_states_at_300_K_per_cm3": 1.6e+21, "distance_to_the_next_valence_band_of_its_spin_eV": 0.0}, "structure": {"cell": {"a": 5.885, "b": 10.193, "c": 5.815, "beta": 109.89}, "sites": [["Na", "2a", 0, 0, 0], ["Na", "4g", 0, 0.3323, 0], ["Ca", "4h", 0, 0.1669, 0.5], ["Pu", "2d", 0, 0.5, 0.5], ["O", "4i", 0.2652, 0, 0.7122], ["O", "8j", 0.2265, 0.346, 0.718]], "relaxed_in": "r²SCAN", "starting_structure": "a calculated one from the Alexandria database"}, "ground_state": {"method": "r²SCAN", "program": "dft", "energy_above_hull_meV_per_atom": 0, "magnetic_order": "antiferromagnetic"}, "notes_on_the_results": {"notes": ["Electrons: 1900 mₑ along b, 3500 at 8° from the normal to the bc plane and 9500 at 8° from c, with a harmonic mean of 3300. Their density-of-states mass, with all bands and valleys, is 34.7 mₑ. At the edge's own wavevector, the next band of its spin lies 0.40 eV higher. Among the states within 0.1 eV of the edge, that vertical distance falls to about 0.37 eV.", "Holes: 15.1 mₑ along b, 20.6 at 16° from the normal to the bc plane and 76 at 16° from c, with a harmonic mean of 23.4. Their density-of-states mass, with all bands and valleys, is 16.2 mₑ. At the edge's own wavevector, the next band of its spin lies 0.04 eV lower. Among the states within 0.1 eV of the edge, that vertical distance falls to zero.", "HSE06 puts a band edge in another valley, so the masses may differ from these.", "The gap of these bands, 1.39 eV, is well under HSE06's, 3.15, so their edges may be other states than the real ones, or have other shapes.", "The magnetic cell is twice as large as the crystal's primitive cell. That folds the bands, so the next band can be the same one, brought from another wavevector.", "The remaining notes are on the crystal's structure and ground state.", "The ground state's moments on plutonium are the spins alone, without the orbital moments that spin–orbit coupling brings. The real moments on plutonium, and their order, may be quite different, or they may vanish."], "on_the_method": {"known_error": "We have no test on magnets or on bands as narrow as its electrons' and holes', whose masses depend strongly on the functional, and whose real carriers often hop as small polarons."}}, "run_times": {"this_property": ["r²SCAN single point with band energies, 4 runs (24 atoms, 140 k-points, spin-polarised): from 8.9 min (bands at 76 k-points) to 11 min (bands at 320 k-points) on 16 vCPUs, summing to 39 min.", "BoltzTraP2, band interpolation and Boltzmann transport (24 atoms, 10 bands, 315 irreducible k-points): 5 s on 4 vCPUs (AMD EPYC).", "Together these used 10 vCPU-hours."]}}